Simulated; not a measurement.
{"formula": "WNi9Si2", "space_group": "P4/mmm", "property": "relaxed structure and formation energy", "method": {"name": "r²SCAN", "program": "dft", "known_error": "On alloys and other crystals with few anions or none in our tests, it missed measured formation enthalpies by 0.05 eV per atom and volumes by 1.5% on average. Its competing phases and elements may have used any of our builds. Put on one zero, their energies agreed within 0.13 meV per atom in nine of ten, but about one magnetic run in fifty ended in another state."}, "notes": ["A learned potential took the relaxation's first steps, and DFT finished it. No distortion of lower symmetry was looked for, except any that an order of spins or orbitals brings, so the crystal may be unstable against one.", "The values with spin–orbit coupling rest on a further run, with no atom moved. All the others leave it out.", "The hull is built from a list of measured and predicted phases of these elements, in the same method. Most of those were relaxed by a learned potential and then loosely by DFT, which in a few left the potential's cell as it was.", "In our tests the cohesive energies of 22 transition metals missed by 0.4 eV per atom on average, and a compound carries its elements' errors in proportion.", "The states at the Fermi level are averaged over about 0.1 eV.", "A label such as Ni1 counts that element's sites, in the structure's order.", "The formation energy is relative to bcc W, ferromagnetic fcc Ni and diamond Si.", "Our list of phases has no other structure of this formula, so none was compared."], "values": {"formation_energy_eV_per_atom": -0.265, "energy_above_hull_meV_per_atom": 49, "cohesive_energy_eV_per_atom": 5.2, "band_gap_eV": 0.0, "states_at_fermi_level_per_eV_per_atom": 0.72, "unenhanced_sommerfeld_coefficient_mJ_per_K2_per_mol_of_atoms": 1.7, "density_g_per_cm3": 9.8, "volume_Å3_per_atom": 10.85, "magnetic_order": "none", "formation_energy_with_spin_orbit_eV_per_atom": -0.264, "band_gap_with_spin_orbit_eV": 0.0, "states_at_fermi_level_with_spin_orbit_per_eV_per_atom": 0.68, "dimensions_of_bonding": 3, "is_polar": false, "nearest_neighbours_Å": {"Ni–Si": 2.42, "Ni–Ni": 2.46, "W–Ni": 2.49}, "neighbours": {"W": "12 Ni (4 at 2.49 and 8 at 2.53 Å) [cuboctahedron]", "Ni1": "4 W at 2.49 Å and 8 Ni at 2.53 Å [cuboctahedron]", "Ni2": "4 Si at 2.42 Å and 8 Ni (4 at 2.46 and 4 at 2.49 Å) [cuboctahedron]", "Ni3": "8 Ni at 2.46 Å and 4 Si at 2.49 Å [cuboctahedron]", "Ni4": "8 Ni (2 at 2.46, 4 at 2.49 and 2 at 2.53 Å), 2 Si at 2.50 Å and 2 W at 2.53 Å [cuboctahedron]", "Si": "12 Ni (4 at 2.42, 4 at 2.49 and 4 at 2.50 Å) [cuboctahedron]"}, "shortest_distances_of_other_pairs_Å": {"Si–Si": 3.32, "W–W": 3.52, "W–Si": 3.59}, "lowest_mixture_of_other_formulas": [{"formula": "Ni3Si", "space_group": "Pm-3m", "share_of_atoms": 0.667, "formation_energy_eV_per_atom": -0.437, "structure_is_from": "the Materials Project"}, {"formula": "WNi3", "space_group": "Pmmn", "share_of_atoms": 0.333, "formation_energy_eV_per_atom": -0.068, "structure_is_by_analogy": true}], "energy_above_that_mixture_meV_per_atom": 49}, "structure": {"cell": {"a": 3.521, "c": 10.502}, "sites": [["W", "1a", 0, 0, 0], ["Ni", "1c", 0.5, 0.5, 0], ["Ni", "2e", 0, 0.5, 0.5], ["Ni", "2h", 0.5, 0.5, 0.3358], ["Ni", "4i", 0, 0.5, 0.1724], ["Si", "2g", 0, 0, 0.3419]], "relaxed_in": "r²SCAN", "before_relaxation": {"source": "a guess, made by putting other elements into a structure that a learned potential had relaxed, and scaling its cell", "space_group": "P4/mmm", "cell": {"a": 3.549, "c": 10.591}, "sites": [["W", "1a", 0, 0, 0], ["Ni", "1c", 0.5, 0.5, 0], ["Ni", "2e", 0, 0.5, 0.5], ["Ni", "2h", 0.5, 0.5, 0.3347], ["Ni", "4i", 0, 0.5, 0.169], ["Si", "2g", 0, 0, 0.3348]]}}, "notes_on_the_results": {"notes": ["No lower state came from starting with parallel or opposed spins."]}, "run_times": {"relaxation_and_ground_state": ["The learned potential PET-OMat, first guess at the structure, which DFT may not use (12 atoms): 10 s on 4 vCPUs (AMD EPYC).", "r²SCAN single point, 9 runs (12 atoms): from 10 s (256 k-points, light settings) to 39 s (256 k-points, spin-polarised, light settings) on 4 vCPUs, summing to 3.7 min.", "r²SCAN single point, 2 runs (24 atoms, 128 k-points, spin-polarised, light settings): 13 to 21 s each on 16 vCPUs (AMD EPYC).", "r²SCAN relaxation (12 atoms, 288 k-points, 5 steps): 6 s on 16 vCPUs (AMD EPYC).", "r²SCAN single point with band energies (12 atoms, 324 k-points, bands at 164 k-points): 8 s on 16 vCPUs (AMD EPYC).", "r²SCAN single point with density of states (12 atoms, 128 k-points, 1,024-point k-mesh for the density of states): 10 s on 4 vCPUs (AMD EPYC).", "r²SCAN+SOC single point with density of states (12 atoms, 128 k-points, 1,024-point k-mesh for the density of states): 20 s on 16 vCPUs (AMD EPYC).", "Together these used 34 vCPU-minutes."]}}